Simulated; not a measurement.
{"formula": "PbDyCuSe3", "space_group": "Pnma", "property": "Bader charges", "method": {"name": "r²SCAN, with Bader's analysis of the density", "program": "our DFT code", "known_error": "In our tests on ten compounds of lanthanides with 4f in the core, our DFT code's charge on the lanthanide was 0.03 to 0.08 e higher than VASP's, and no other element's differed by more."}, "notes": ["A Bader charge is not an oxidation state: in a salt it's usually smaller, and in an alloy it also counts how the atoms share the space.", "Our own script averages the atoms' charges, and gives any maximum of the density on a bond between two like atoms of a non-metal or metalloid to those atoms.", "The values leave out spin–orbit coupling.", "The remaining notes are on the crystal's structure and ground state.", "Dy is calculated as trivalent, with its 4f electrons held in the core, so their moment and levels are left out. Its PAW file is pslibrary's, regenerated with an added f projector that was set by agreement with VASP.", "r²SCAN puts Cu's and Ag's filled d levels too high, so such a compound's gap is typically 0.6 to 1.1 eV too narrow, and can close.", "With spin–orbit coupling a gap in r²SCAN is usually too narrow, so it needn't be nearer the real one than the gap without.", "The ground state's values with spin–orbit coupling are our DFT code's without it, plus the changes that VASP finds in r²SCAN, since our DFT code can't add it with our PAW files that hold 4f electrons in the core."], "caution": "The crystal's structure or ground state is in some doubt; see the notes after the results.", "values": {"mean_charges_e": {"Pb": 1.07, "Dy": 1.86, "Cu": 0.3, "Se": -1.07}, "mean_basin_volumes_Å3": {"Pb": 24.8, "Dy": 16.1, "Cu": 14.2, "Se": 30.2}}, "structure": {"cell": {"a": 10.607, "b": 4.05, "c": 13.555}, "sites": [["Pb", "4c", 0.2219, 0.25, 0.004], ["Dy", "4c", 0.4795, 0.25, 0.2427], ["Cu", "4c", 0.2643, 0.25, 0.7215], ["Se", "4c", 0.0893, 0.25, 0.6066], ["Se", "4c", 0.2334, 0.25, 0.3293], ["Se", "4c", 0.453, 0.25, 0.6156]], "relaxed_in": "r²SCAN", "starting_structure": "a calculated one from the Materials Project"}, "ground_state": {"method": "r²SCAN", "program": "our DFT code", "energy_above_hull_meV_per_atom": 0, "magnetic_order_without_4f_moments": "none"}, "notes_on_the_results": {"notes": ["The remaining notes are on the crystal's structure and ground state.", "The ground state's band edges weren't searched for again with spin–orbit coupling, so its gap with that may be too wide."]}, "run_times": {"this_property": ["Our DFT code, r²SCAN single point with Bader charges (24 atoms, 72 k-points): 36 s on 16 vCPUs (AMD EPYC)."]}}